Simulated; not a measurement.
{"series": "HfI3*, on the clean faces of conductors", "what_changes": "the face", "about": "These values are gathered from the members' own records, and the series may have further members that aren't given here. A pair of members is compared in the methods that have both. The methods disagree on it if two put it in opposite orders, each by more than any stated margin, and it's otherwise too close to tell if one is within that margin. Signs are counted likewise. A percentage is null where the mean size is within the margin. Agreement between methods doesn't show that they're right.", "quantities": [{"quantity": "the energy of HfI3(g) → HfI3*, in eV", "methods_and_checks": ["Plane-wave PAW DFT. rev-vdW-DF2 made the structures and vibrations, from starts that learned potentials proposed, and r²SCAN+rVV10, optB88-vdW and RPBE are single points on those structures. optB88-vdW is close kin to rev-vdW-DF2, so their agreement shows little, and RPBE has no dispersion, so it binds large fragments too weakly. A star marks what is adsorbed. Each fragment is alone in its cell on a clean face, where a film that grows is crowded and rough. Energies are electronic, with no zero-point energy unless they say so. Against 9 binding energies of H, O and small molecules on Ru, Rh and Ir, derived from measurements, the mean absolute error was 0.33 eV (29% of the mean size) in rev-vdW-DF2, 0.49 (43%) in r²SCAN+rVV10, 0.33 (29%) in optB88-vdW and 0.29 (25%) in RPBE. In rev-vdW-DF2, all of them were too strong. RPBE's error is mostly that of NH₃ and two alkanes, which it binds too weakly or not at all. In rev-vdW-DF2, 7 differences between them of over 0.2 eV (0.61 on average) were 25% off, and 100% had the right sign. So rev-vdW-DF2 missed our pass mark (0.2 eV and 25%, with differences under 50% off and 85% right in sign). Trends between faces are barely tested. No measured case had a halogen, a precursor or a large ligand, or was on Mo or a compound. In all 26 whole reactions that were checked against tabulated enthalpies (of metal halides, carbonyls and RuO₄), all four methods put the way from the gaseous precursor to the film too far uphill, by a mean 1.6 to 1.9 eV a molecule (47% to 57% of the mean size). Their spread doesn't show this error, and how it's shared among the steps is unknown."], "members": [{"member": "HfN(100)", "rev-vdW-DF2": -4.6, "r²SCAN+rVV10": -5.15, "optB88-vdW": -4.72, "RPBE": -2.88}, {"member": "HfSi(210)", "rev-vdW-DF2": -4.46, "r²SCAN+rVV10": -4.55, "optB88-vdW": -4.39, "RPBE": -2.81}], "agreement": {"margin": 0.05, "all methods but RPBE": {"on_each_member's_sign": {"agree": 2, "disagree": 0}, "on_each_pair's_order": {"agree": 1, "disagree": 0}}, "all methods": {"on_each_member's_sign": {"agree": 2, "disagree": 0}, "on_each_pair's_order": {"agree": 1, "disagree": 0}}, "r²SCAN+rVV10 against rev-vdW-DF2": {"on_each_member's_sign": {"agree": 2, "disagree": 0}, "on_each_pair's_order": {"agree": 1, "disagree": 0}, "mean_difference": -0.32, "mean_absolute_difference_as_percent_of_the_mean_size": 7.1, "mean_absolute_difference_in_changes_between_members_as_percent_of_their_mean_size": 328.6}, "optB88-vdW against rev-vdW-DF2": {"on_each_member's_sign": {"agree": 2, "disagree": 0}, "on_each_pair's_order": {"agree": 1, "disagree": 0}, "mean_difference": -0.025, "mean_absolute_difference_as_percent_of_the_mean_size": 2.1, "mean_absolute_difference_in_changes_between_members_as_percent_of_their_mean_size": 135.7}, "RPBE against rev-vdW-DF2": {"on_each_member's_sign": {"agree": 2, "disagree": 0}, "on_each_pair's_order": {"agree": 1, "disagree": 0}, "mean_difference": 1.68, "mean_absolute_difference_as_percent_of_the_mean_size": 37.2, "mean_absolute_difference_in_changes_between_members_as_percent_of_their_mean_size": 50.0}}}]}